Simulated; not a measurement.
{"film": "amorphous Al₂O₃", "guest": "Mg", "method": "Plane-wave PAW DFT in our DFT code, at Γ, in fixed periodic cells with one added atom of the guest. Many starts were proposed by a learned potential, and r²SCAN found every structure here, with a cutoff of 330 eV, coarse grids and a held total spin. Energies are single points at those structures, with a free spin and the program's search for lower electronic states, in r²SCAN, r²SCAN+rVV10 and PBEsol at 570 eV, and in HSE06 and DD-PBE0 at 510 eV. (The cutoffs are smooth, and the program's warnings quote their upper ends, 10% higher.) Another method may prefer another site, spin or path than r²SCAN's. DD-PBE0 is PBE0 with 1/ε∞ of exact exchange, here 0.36. A full shell with a wide gap was tested for a magnetic state only in r²SCAN. There is no spin–orbit coupling, and no thermal or zero-point term. A cell's highest filled and lowest empty Kohn–Sham levels are given where they lie at the guest, shifted for its images, which can put them outside the gap.", "cells": "The film is modelled by 6 periodic cells, with no surface, which were chosen from 8 for a low energy and a wide gap. First the learned potential PET-MAD-S 1.6 quenched them from the melt at a median rate of about 60 K/ps, with springs to keep hot anions from pairing. r²SCAN, in an earlier build of our DFT code, then aged each by keeping whichever of over 100 local disturbances lowered it, and r²SCAN+rVV10 relaxed it to zero stress. This record uses 4 of them.", "check_against_measurements": "We found no measured energy of solution or charge level to check these against. Ten ions' bonds in silica, two silicate glasses and As₂Se₃ were a mean of 3.7% from those in X-ray absorption, and mostly too long, which missed our mark of 3%. The measured ions have compensating charges nearby, which these lack, and six are in a glass of another composition.", "known_errors": "Cells scatter by a median 0.14 eV, and in 10 trials another seed's first search moved the stablest energy by a mean of 0.15 eV (each about 6% of a typical one), and at worst by 0.65 eV. In cells four times as large, 9 energies at charge +1 moved by a mean of 0.02 eV (about 1%), 16 at +2 by 0.10 eV (2%), and 10 at higher charges by 0.25 eV (5%), and at worst by 0.53 eV. About a tenth of charged sites have a potential that is centred away from the guest, and can be further off. VASP's r²SCAN, at the same structures, differed from 21 energies of solution by a mean of 0.04 eV (1.5%). A search twice as hard found a site over 0.1 eV lower for 16 of 81 charges, and ended that much higher for 3. Real films have rarer and deeper sites, and other defects, than a few small cells do, and their density may differ.", "film_alone": {"atoms_in_a_cell": {"Al": 44, "O": 66}, "density_g_per_cm3": 3.18, "r²SCAN_permittivity_at_Γ_as_a_median_of_three_cells": {"static": 7.99, "optical": 2.79}, "gap_at_Γ_eV": {"r²SCAN": 4.46, "r²SCAN+rVV10": 4.38, "PBEsol": 3.7, "HSE06": 5.53, "DD-PBE0": 7.41}}, "definitions": "An energy of solution is that of moving one atom from its own crystal (hcp Mg, relaxed in each semilocal method on a dense mesh), or from the vacuum, to the lowest site found in a cell. Any electrons go to or from the middle of that method's gap. A real contact sets another Fermi level, and each eV higher adds the charge × 1 eV, so a negative energy needn't mean that the metal dissolves. A charge is the whole cell's, and needn't be the guest's oxidation state. Its images are corrected by Kumagai and Oba's scheme. Charges from 0 to +2 were tried. A learned potential relaxed over 100 starts in a cell, in its voids and its bonds, and at each charge r²SCAN relaxed the lowest few and some others. In cell 1 r²SCAN also started from low sites found there for Pb, Sb and Au. In cell 2 r²SCAN also started from low sites found there for Co, Ta and Ga. In cell 3 r²SCAN also started from low sites found there for Mo, Rh and Sb. In cell 4 r²SCAN also started from low sites found there for Zr, Pd and Ta. The guest replaces no atom, so a slow reaction with the film could end lower. A charge has values only if r²SCAN leaves no loose electron, hole or spin in the film in at least half of the cells, though the film's own bonds may take up or give a pair of electrons. A level under 0 or over the gap lies in a band. Two of the film's atoms count as bonded up to 0.33 Å over their covalent radii's sum, unless both are Si, Ge, B or P and they share two or more N, O or C neighbours. A bond is listed as broken or made only if their distance also changes by over 0.5 Å, and a metal's contacts with metals, Si or Ge aren't listed.", "stablest_charge_at_mid-gap": {"r²SCAN": "+2", "r²SCAN+rVV10": "+2", "PBEsol": "+2", "HSE06": "+2", "DD-PBE0": "+2"}, "its_mean_energy_of_solution_eV": {"from_its_crystal": {"r²SCAN": -2.92, "r²SCAN+rVV10": -3.08, "PBEsol": -2.85}, "from_the_free_atom": {"r²SCAN": -4.63, "r²SCAN+rVV10": -4.9, "PBEsol": -4.56, "HSE06": -4.99, "DD-PBE0": -5.61}}, "mean_charge_levels_over_the_valence_edge_eV": {"r²SCAN": {"+2/0": 3.73}, "r²SCAN+rVV10": {"+2/0": 3.68}, "PBEsol": {"+2/0": 3.23}, "HSE06": {"+2/0": 4.63}, "DD-PBE0": {"+2/0": 5.85}}, "methods_agree_on": {"the_stablest_charge": true, "the_sign_from_its_crystal": true, "the_sign_from_the_free_atom": true}, "by_charge": {"0": {"mean_from_its_crystal_eV": {"r²SCAN": 0.08, "r²SCAN+rVV10": -0.1, "PBEsol": -0.08}, "mean_from_the_free_atom_eV": {"r²SCAN": -1.63, "r²SCAN+rVV10": -1.91, "PBEsol": -1.79, "HSE06": -1.26, "DD-PBE0": -1.32}, "r²SCAN_lowest_sites": {"cell 1": {"the_same_in_VASP_6.6.1_eV": 0.78, "film's_bonds_changed": {"broken": {"Al–O": 4}, "made": {"Al–O": 2}}, "neighbours_Å": "O 1.89, O 1.93, O 1.95, O 2.14, Al 3.21", "guest's_Bader_charge_e": 1.75, "cell's_moment_μB": 0}, "cell 2": {"film's_bonds_changed": {"broken": {"Al–O": 11}, "made": {"Al–O": 10}}, "neighbours_Å": "O 1.95, O 1.96, O 2.15, O 2.33, Al 2.76", "guest's_Bader_charge_e": 1.67, "cell's_moment_μB": 0, "highest_filled_level": {"over_the_film's_valence_edge_eV": 2.42, "share_on_the_guest": 0.22}, "atoms_within_3.6_Å_of_the_guest_xyz": "O -0.47 -1.73 0.76; O 0.76 1.18 1.37; O -1.90 0.23 0.98; O 2.09 -0.89 -0.52; Al -0.43 -0.71 -2.64; Al -2.19 -1.66 0.74; O 1.90 2.05 -1.00; Al 1.48 2.68 0.68; Al -3.12 0.85 -0.16; Al 0.69 -2.93 1.20; Al 0.04 1.38 2.94; Al 2.97 0.60 -1.21; Al 1.71 -2.38 -1.48; Al 2.99 -0.97 1.31"}, "cell 3": {"from_its_crystal_eV": -0.35, "film's_bonds_changed": {"broken": {"Al–O": 14}, "made": {"Al–O": 11}}, "neighbours_Å": "O 1.87, O 1.97, O 2.01, O 2.03", "guest's_Bader_charge_e": 1.75, "cell's_moment_μB": 0}, "cell 4": {"from_its_crystal_eV": 0.11, "film's_bonds_changed": {"broken": {"Al–O": 2}, "made": {"Al–O": 4}}, "neighbours_Å": "O 1.92, O 1.92, O 1.96, O 2.12, O 2.48", "cell's_moment_μB": 0, "atoms_within_3.6_Å_of_the_guest_xyz": "O -1.79 0.64 0.21; O 1.23 -0.55 -1.37; O 1.07 0.32 1.61; O -0.35 -2.06 0.36; O -0.37 1.80 -1.66; Al 0.85 -2.21 -1.08; Al -1.64 2.32 -0.32; O 2.22 2.20 -0.29; Al 1.92 2.11 1.46; Al 0.00 0.72 3.14; Al -2.93 0.28 1.53; Al -0.32 0.96 -3.19; Al 0.95 2.97 -1.27; O -0.23 3.37 0.16; Al 2.62 -0.42 2.12; Al 0.07 -2.59 2.30; O -0.40 -1.13 3.30; O -1.76 1.20 2.79; Al -2.00 -2.98 0.13"}}}, "+2": {"mean_from_its_crystal_eV": {"r²SCAN": -2.92, "r²SCAN+rVV10": -3.08, "PBEsol": -2.85}, "mean_from_the_free_atom_eV": {"r²SCAN": -4.63, "r²SCAN+rVV10": -4.9, "PBEsol": -4.56, "HSE06": -4.99, "DD-PBE0": -5.61}, "r²SCAN_lowest_sites": {"cell 3": {"from_its_crystal_eV": -3.39, "charge_correction_in_that_eV": 0.61, "film's_bonds_changed": {"broken": {"Al–O": 14}, "made": {"Al–O": 12}}, "neighbours_Å": "O 1.87, O 1.96, O 2.02, O 2.03", "guest's_Bader_charge_e": 1.76, "cell's_moment_μB": 0}, "cell 4": {"charge_correction_in_that_eV": 0.63, "film's_bonds_changed": {"broken": {"Al–O": 16}, "made": {"Al–O": 18}}, "neighbours_Å": "O 1.90, O 1.97, O 2.02, O 2.14", "guest's_Bader_charge_e": 1.77, "cell's_moment_μB": 0, "atoms_within_3.6_Å_of_the_guest_xyz": "O -1.67 0.86 -0.32; O 1.84 -0.57 0.40; O -0.93 -1.47 -1.03; O 0.86 0.18 -1.95; Al -2.52 -0.42 -1.24; Al 2.34 -0.99 -1.26; Al -0.38 -0.92 -2.76; O -0.44 1.99 2.59; O 1.39 -2.50 -1.74; Al 3.04 0.07 1.49; Al 1.96 1.50 -2.35; Al -2.28 2.49 -0.55; Al -0.28 -3.19 -1.24; O -1.85 0.11 -2.93; O 2.35 1.63 2.01"}}}}, "charges_with_no_value": {"+1": "In r²SCAN an electron lies in the film, away from the guest, in most or all of the cells."}, "doubts": ["Some of these results are doubtful; see the notes after them."], "notes_on_the_results": {"doubts": ["At charge 0 in cell 2, the charge may only just stay at the guest, as it didn't in the search's first look, which can have been at another site.", "At charge 0 in cell 3, in r²SCAN, r²SCAN+rVV10, PBEsol, HSE06 and DD-PBE0, an electron lies in the film, away from the guest.", "At charge 0, the cells' sites rank quite differently in PBEsol than in r²SCAN, so the mean there is probably too high, and its levels unsure.", "At charge +2, the cells' sites rank quite differently in DD-PBE0 than in r²SCAN, so the mean there is probably too high, and its levels unsure."]}, "run_times": ["relaxations with a learned potential, and not DFT, 24 runs (111 atoms): 7 to 22 s each on one shared H100.", "relaxations at each charge, in r²SCAN at the searches' cutoff, in our DFT code, 4 runs (111 atoms): 329 to 643 s each on 8 vCPUs (AMD EPYC).", "relaxations at each charge, in r²SCAN at the searches' cutoff, in our DFT code, 9 runs (111 atoms): 70 to 273 s each on 4 vCPUs (AMD EPYC, AMD EPYC 9755).", "single points in r²SCAN, then r²SCAN+rVV10, then PBEsol, with the search for lower states, in our DFT code, 12 runs (110 to 111 atoms): 32 to 194 s each on 8 vCPUs (AMD EPYC, AMD EPYC 9755, Intel Xeon).", "single points in HSE06, then DD-PBE0, with the search for lower states, in our DFT code, 7 runs (110 to 111 atoms): 12 to 19 s each on one H200.", "relaxations of the film with the guest taken out, in r²SCAN at the searches' cutoff, in our DFT code, 9 runs (110 atoms): 85 to 286 s each on 4 vCPUs (AMD EPYC, AMD EPYC 9755, Intel Xeon).", "single points in r²SCAN, with the search for lower states, in our DFT code, 8 runs (110 atoms): 43 to 76 s each on 8 vCPUs (AMD EPYC 9755, Intel Xeon).", "single points in HSE06, then DD-PBE0, with the search for lower states, in our DFT code, 5 runs (111 atoms): 13 to 30 s each on one H100.", "the free atom in r²SCAN, in our DFT code (1 atoms): 39 s on 8 vCPUs (AMD EPYC).", "the free atom in r²SCAN+rVV10, in our DFT code (1 atoms): 51 s on 8 vCPUs (AMD EPYC).", "the free atom in PBEsol, in our DFT code (1 atoms): 7 s on 8 vCPUs (AMD EPYC).", "the free atom in HSE06, in our DFT code (1 atoms): 27 s on 8 vCPUs (AMD EPYC).", "the free atom in DD-PBE0, in our DFT code (1 atoms): 27 s on 8 vCPUs (AMD EPYC).", "the guest's own crystal, relaxed in r²SCAN, in our DFT code (2 atoms): 18 s on 8 vCPUs (AMD EPYC).", "the guest's own crystal, relaxed in r²SCAN+rVV10, in our DFT code (2 atoms): 13 s on 8 vCPUs (AMD EPYC).", "the guest's own crystal, relaxed in PBEsol, in our DFT code (2 atoms): 9 s on 8 vCPUs (AMD EPYC)."]}